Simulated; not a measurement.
{"formula": "OsCl2F3", "space_group": "P-1", "property": "relaxed structure and formation energy", "method": {"name": "r²SCAN+rVV10", "program": "dft", "known_error": "On crystals of molecules or chains in our tests, it missed measured formation enthalpies by 0.07 eV per atom and volumes by 3% on average; but in 131 F-rich crystals, r²SCAN+rVV10, mostly without a U, made every volume smaller than the measured one, by 6% on average. Its competing phases and elements may have used any of our builds. Put on one zero, their energies agreed within 0.13 meV per atom in nine of ten, but about one magnetic run in fifty ended in another state."}, "notes": ["The values with spin–orbit coupling rest on a further run, with no atom moved and the spins started along c. All the others leave it out.", "The hull is built from a list of measured and predicted phases of these elements, in the same method. Most of those were relaxed by a learned potential and then loosely by DFT, which in a few left the potential's cell as it was.", "In our tests the cohesive energies of 22 transition metals missed by 0.4 eV per atom on average, and a compound carries its elements' errors in proportion.", "The cohesive energy is relative to free atoms, and not to free molecules.", "A label such as Cl1 counts that element's sites, in the structure's order.", "The formation energy is relative to hcp Os, Cl₂ molecules and F₂ molecules.", "Our list of phases has no other structure of this formula, so none was compared.", "Without a U, the gap in r²SCAN+rVV10 of a compound with moments on an open d shell can be several times too narrow.", "With spin–orbit coupling a gap in r²SCAN+rVV10 is usually too narrow, so it needn't be nearer the real one than the gap without.", "The magnetic orders were compared without spin–orbit coupling, which is strong on Os, and can change which is lowest.", "r²SCAN+rVV10 can choose the wrong magnetic order, or give one to a crystal that really has none."], "caution": "Some of these results are doubtful; see the notes after them.", "structure": {"cell": {"a": 5.795, "b": 6.294, "c": 6.804, "alpha": 71.62, "beta": 74.6, "gamma": 84.64}, "sites": [["Os", "2i", 0.122, 0.2007, 0.2834], ["Cl", "2i", 0.2896, 0.5157, 0.2366], ["Cl", "2i", 0.4646, 0.0063, 0.2506], ["F", "2i", 0.0629, 0.1021, 0.6063], ["F", "2i", 0.1235, 0.2459, 0.001], ["F", "2i", 0.1885, 0.6729, 0.6724]], "relaxed_in": "r²SCAN+rVV10", "before_relaxation": {"source": "a calculated one from the Alexandria database", "space_group": "P-1", "cell": {"a": 6.133, "b": 7.127, "c": 7.441, "alpha": 68.24, "beta": 69.89, "gamma": 79.3}, "sites": [["Os", "2i", 0.1176, 0.1947, 0.2988], ["Cl", "2i", 0.2673, 0.4678, 0.2656], ["Cl", "2i", 0.4591, 0.0123, 0.2481], ["F", "2i", 0.0544, 0.0765, 0.6084], ["F", "2i", 0.1282, 0.2662, 0.0265], ["F", "2i", 0.1933, 0.6831, 0.644]]}}, "values": {"formation_energy_eV_per_atom": -1.412, "energy_above_hull_meV_per_atom": 25, "cohesive_energy_eV_per_atom": 3.73, "band_gap_eV": 1.43, "gap_is_direct": false, "least_direct_gap_eV": 1.47, "density_g_per_cm3": 4.65, "volume_Å3_per_atom": 18.92, "magnetic_order": "antiferromagnetic", "kind_of_order_is_decided_in_this_method": true, "net_moment_μB_per_formula_unit": 0.0, "formation_energy_with_spin_orbit_eV_per_atom": -1.415, "band_gap_with_spin_orbit_eV": 1.24, "dimensions_of_bonding": 0, "is_polar": false, "nearest_neighbours_Å": {"Os–F": 1.85, "Os–Cl": 2.18}, "neighbours": {"Os": "4 F at 1.85 to 2.10 Å and 2 Cl at 2.18 and 2.23 Å [OsF₄Cl₂ octahedron, uneven bonds, angles 74 to 97°]", "Cl1": "1 Os at 2.18 Å", "Cl2": "1 Os at 2.23 Å", "F1": "2 Os at 2.03 and 2.10 Å (106° apart)", "F2": "1 Os at 1.85 Å", "F3": "1 Os at 1.89 Å"}, "shortest_distances_of_other_pairs_Å": {"Os–Os": 3.29}, "lowest_mixture_of_other_formulas": [{"formula": "OsF5", "space_group": "P2_1/c", "share_of_atoms": 0.6, "formation_energy_eV_per_atom": -1.945, "structure_is_from": "the Materials Project"}, {"formula": "OsCl5", "space_group": "P-1", "share_of_atoms": 0.4, "formation_energy_eV_per_atom": -0.674, "structure_is_from": "OQMD"}], "energy_above_that_mixture_meV_per_atom": 25}, "notes_on_the_results": {"notes": ["DFT reaches this structure both by itself and after a learned potential has taken the relaxation's first steps. No distortion of lower symmetry was looked for, except any that an order of spins or orbitals brings, so the crystal may be unstable against one.", "Some of its opposed spins lie within one molecule or ion, so they may only be paired there, with no long-range order.", "Through its 2 Cl and 4 F, Os shares an edge with 1 Os.", "The strongest bonds, judged by their lengths, form separate Os₂Cl₄F₆ groups, and the shortest contact between those is F–F at 2.88 Å.", "The band gap is indirect, from a point near k = (0.42, 0.5, 0.1) to the zone-boundary point k = (0, 0, 0.5). The least direct gap lies at a point near k = (0.42, 0.5, 0.1). Here k is in the reciprocal axes of the conventional cell."]}, "run_times": {"relaxation_and_ground_state": ["The learned potential PET-MAD, first guess at the structure, which DFT may not use (12 atoms): 18 s on 4 vCPUs (AMD EPYC).", "r²SCAN+rVV10 single point, 67 runs (spin-polarised): from 4 s (12 atoms, 36 k-points, light settings) to 35 s (12 atoms, 60 k-points, light settings) on 16 vCPUs, summing to 12 min.", "r²SCAN+rVV10 single point, 2 runs (12 atoms, light settings): 9 s (36 k-points) and 11 s (60 k-points) on 4 vCPUs (Intel Xeon).", "r²SCAN+rVV10 relaxation, 19 runs (spin-polarised): from 9 s (12 atoms, 36 k-points, 2 steps) to 73 s (24 atoms, 48 k-points, 15 steps) on 16 vCPUs (Intel Xeon), summing to 9.6 min.", "r²SCAN+rVV10 single point with band energies, 3 runs (12 atoms, spin-polarised): from 10 s (36 k-points, bands at 14 k-points) to 60 s (180 k-points, bands at 180 k-points) on 16 vCPUs (Intel Xeon), summing to 1.9 min.", "r²SCAN+rVV10+SOC single point with band energies, 2 runs (12 atoms, 36 k-points): 31 s (bands at 14 k-points) and 37 s (with a search for the band edges over many further k-points) on 16 vCPUs (Intel Xeon).", "Together these used 6.7 vCPU-hours."]}}